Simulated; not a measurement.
{"formula": "Na2TiSi4O11·2H2O", "space_group": "P42_12", "property": "Bader charges", "method": {"name": "r²SCAN, with Bader's analysis of the density", "program": "our DFT code", "known_error": "In our tests on over 100 crystals, our DFT code's and VASP's mean charges of an element differed by 0.01 e in the median, and by about 0.3 e at most, in perchlorates, where our DFT code's match a calculation with all the electrons."}, "notes": ["Sites are numbered by element in the order of the structure's list, and are given only where an element's atoms differ by 0.05 e or more.", "A Bader charge is not an oxidation state: in a salt it's usually smaller, and in an alloy it also counts how the atoms share the space.", "Our own script averages the atoms' charges, and gives any maximum of the density on a bond between two like atoms of a non-metal or metalloid to those atoms.", "The remaining notes are on the crystal's structure and ground state.", "A real form can lie above another if it is made at high pressure or temperature. DFT can also misrank two forms, as r²SCAN puts rutile above anatase, and hcp Co above bcc.", "In a wide-gap oxide of Ti, V, Nb, Ta, Mo or W, the gap in r²SCAN is typically 0 to 15% below the measured edge of absorption, by our tests."], "structure": {"cell": {"a": 7.354, "c": 10.679}, "sites": [["Na", "4d", 0, 0, 0.1672], ["Ti", "2c", 0, 0.5, 0.218], ["H", "8g", 0.1284, 0.2791, 0.0128], ["Si", "8g", 0.1792, 0.7424, 0.6458], ["O", "2c", 0, 0.5, 0.0572], ["O", "4e", 0.1493, 0.1493, 0], ["O", "4f", 0.2868, 0.2868, 0.5], ["O", "8g", 0.0383, 0.2481, 0.675], ["O", "8g", 0.1131, 0.7311, 0.2619]], "relaxed_in": "r²SCAN", "starting_structure": "a measured one from the Crystallography Open Database"}, "values": {"mean_charges_e": {"Na": 0.9, "Ti": 2.33, "H": 0.62, "Si": 3.36, "O": -1.54}, "charges_of_unlike_sites_e": {"O1": -1.12, "O2": -1.28, "O3": -1.7, "O4": -1.7, "O5": -1.54}, "mean_basin_volumes_Å3": {"Na": 8.7, "Ti": 7.8, "H": 2.2, "Si": 2.7, "O": 18.2}}, "ground_state": {"method": "r²SCAN", "program": "our DFT code", "energy_above_hull_meV_per_atom": 11, "magnetic_order": "none"}, "notes_on_the_results": {"notes": ["The basins leave out 3% of the cell, where the density is under 0.001 electrons per bohr³.", "The remaining notes are on the crystal's structure and ground state.", "The crystal lies 11 meV per atom above another structure of this formula, a measured one (COD 9001637) in space group P2_1/c."]}, "run_times": {"this_property": ["Our DFT code, r²SCAN single point with Bader charges (48 atoms, 64 k-points): 31 s on 16 vCPUs (AMD EPYC)."]}}